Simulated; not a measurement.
{"formula": "BaInGeF", "space_group": "P4/nmm", "property": "phonon spectrum", "method": {"name": "harmonic phonons by finite displacements in r²SCAN+rVV10", "program": "The DFT code for the forces and phonopy 4.13 for the interpolation, with our own scripts for the force constants and sums", "known_error": "In our tests on crystals that r²SCAN makes metals without moments, the entropy at 298 K was typically 2% from the measured one and at worst 13% too low (13 crystals), the highest optical frequency at Γ, without any longitudinal shift, typically 4% and at worst 14% (14), and the zone's boundary wasn't tested."}, "notes": ["The force constants are from frozen waves at 6 distinct wavevectors, on a superlattice that is at least 8 Å across. The softest waves were calculated again with more k-points.", "The electrons are smeared by 0.15 eV, which weakens any anomaly that comes from the Fermi surface.", "On a superlattice under 10 Å across the displacements may be off by 5% or more, since it has few of the long waves on which they rest.", "The sums over the modes are given whether or not the crystal survives to each temperature, and leave out anharmonicity, thermal expansion and the electrons' part.", "The k-points can move a metal's low modes far: in our tests a denser mesh raised one by half in one metal, and made a large imaginary one real in another.", "An instability that the Fermi surface causes between the calculated wavevectors could be missed, as could a weak one to a uniform strain.", "The Debye temperature is that of a Debye spectrum with the same mean frequency, and can lie far from the usual one, which rests on the sound waves.", "The dispersion's lines are in the reciprocal axes of the conventional cell, and run from Γ up to the wave that doubles the primitive cell. A point with * is interpolated, which is least sure for the lowest branches, and can make a real mode imaginary. On a superlattice under 10 Å across, a low mode with * can be off by half or more, as one was in our test of HfVGe."], "caution": "Some of these results are doubtful; see the notes after them.", "structure": {"origin_choice": 2, "cell": {"a": 4.452, "c": 9.552}, "sites": [["Ba", "2c", 0.25, 0.25, 0.3503], ["In", "2a", 0.75, 0.25, 0], ["Ge", "2c", 0.25, 0.25, 0.8178], ["F", "2b", 0.75, 0.25, 0.5]], "relaxed_in": "r²SCAN+rVV10", "starting_structure": "a calculated one, made by putting other elements into a structure from the Materials Project or the Crystallography Open Database and relaxing it with the learned potential PET-OMat"}, "values": {"has_imaginary_modes": false, "highest_frequency_cm-1": 270, "optical_frequencies_at_gamma_cm-1": [56, 56, 60, 60, 68, 93, 94, 94, 122, 132, 132, 162, 162, 170, 191, 204, 204, 204, 239, 239, 242], "frequencies_at_zone_boundary_cm-1": {"Z": [22, 22, 37, 37, 46, 50, 79, 79, 87, 87, 95, 127, 132, 132, 162, 162, 170, 198, 202, 205, 205, 239, 239, 256], "X": [51, 51, 71, 71, 74, 74, 77, 77, 113, 113, 123, 123, 145, 145, 159, 159, 177, 177, 211, 211, 222, 222, 244, 244], "R": [60, 60, 62, 62, 71, 71, 77, 77, 109, 109, 130, 130, 145, 145, 157, 157, 177, 177, 209, 209, 222, 222, 247, 247], "M": [61, 61, 76, 76, 76, 76, 85, 85, 118, 118, 126, 126, 153, 153, 154, 154, 184, 184, 193, 193, 207, 207, 270, 270], "A": [61, 61, 75, 75, 76, 76, 84, 84, 117, 117, 128, 128, 150, 150, 157, 157, 185, 185, 193, 193, 207, 207, 268, 268]}, "dispersion_cm-1": {"(ζ, 0, 0)": {"ζ = 0": [0, 0, 0, 56, 56, 60, 60, 68, 93, 94, 94, 122, 132, 132, 162, 162, 170, 191, 203, 204, 204, 239, 239, 242], "ζ = 1/8*": [21, 21, 38, 53, 60, 62, 63, 83, 90, 92, 99, 120, 133, 139, 160, 161, 170, 190, 201, 206, 212, 236, 238, 242], "ζ = 1/4*": [41, 42, 48, 63, 67, 69, 70, 88, 89, 107, 112, 117, 136, 150, 156, 157, 170, 187, 201, 210, 224, 229, 234, 245], "ζ = 3/8*": [47, 58, 58, 60, 74, 74, 81, 82, 101, 115, 116, 126, 139, 151, 155, 158, 172, 183, 205, 215, 219, 228, 237, 247], "ζ = 1/2": [51, 51, 71, 71, 74, 74, 77, 77, 113, 113, 123, 123, 145, 145, 159, 159, 177, 177, 211, 211, 222, 222, 244, 244]}, "(ζ, ζ, 0)": {"ζ = 0": [0, 0, 0, 56, 56, 60, 60, 68, 93, 94, 94, 122, 132, 132, 162, 162, 170, 191, 203, 204, 204, 239, 239, 242], "ζ = 1/8*": [28, 29, 46, 53, 62, 68, 74, 88, 88, 95, 100, 119, 138, 139, 156, 162, 169, 189, 198, 211, 216, 234, 234, 246], "ζ = 1/4*": [42, 51, 51, 67, 76, 80, 95, 95, 96, 111, 112, 117, 146, 147, 150, 160, 172, 186, 193, 214, 219, 222, 240, 257], "ζ = 3/8*": [54, 59, 64, 76, 77, 79, 87, 93, 112, 120, 122, 126, 149, 150, 154, 155, 180, 184, 192, 201, 211, 211, 262, 266], "ζ = 1/2": [61, 61, 76, 76, 76, 76, 85, 85, 118, 118, 126, 126, 153, 153, 154, 154, 184, 184, 193, 193, 207, 207, 270, 270]}, "(0, 0, ζ)": {"ζ = 0": [0, 0, 0, 56, 56, 60, 60, 68, 93, 94, 94, 122, 132, 132, 162, 162, 170, 191, 203, 204, 204, 239, 239, 242], "ζ = 1/8*": [7, 7, 14, 51, 51, 65, 65, 67, 93, 93, 93, 122, 132, 132, 162, 162, 170, 193, 203, 205, 205, 239, 239, 244], "ζ = 1/4*": [14, 14, 26, 45, 45, 63, 71, 71, 91, 91, 94, 124, 132, 132, 162, 162, 170, 195, 203, 205, 205, 239, 239, 249], "ζ = 3/8*": [19, 19, 38, 40, 40, 57, 76, 76, 89, 89, 95, 126, 132, 132, 162, 162, 170, 198, 202, 205, 205, 239, 239, 254], "ζ = 1/2": [22, 22, 37, 37, 46, 50, 79, 79, 87, 87, 95, 127, 132, 132, 162, 162, 170, 198, 202, 205, 205, 239, 239, 256]}}, "density_of_states": {"bin_width_cm-1": 20, "percent_of_modes": [0, 2, 9, 12, 12, 9, 6, 14, 5, 8, 9, 6, 5, 2]}, "mean_frequency_cm-1": 137, "mean_frequency_by_element_cm-1": {"Ba": 92, "In": 107, "Ge": 132, "F": 218}, "debye_temperature_of_the_mean_frequency_K": 263, "widest_gap_cm-1": 7, "branch_groups": [{"branches": 16, "range_cm-1": [0, 162], "kinetic_energy_percent": {"Ba": 36, "In": 33, "Ge": 29}}, {"branches": 8, "range_cm-1": [169, 270], "kinetic_energy_percent": {"F": 72, "Ge": 17}}], "zero_point_energy_meV_per_atom": 25.5, "vibrational_free_energy_meV_per_atom": {"50 K": 25, "100 K": 19, "200 K": -5, "298 K": -40, "600 K": -192, "1000 K": -453}, "vibrational_entropy_J_per_K_mol_atoms": {"50 K": 5.7, "100 K": 15.4, "200 K": 29.7, "298 K": 39.1, "600 K": 56.1, "1000 K": 68.8}, "isochoric_heat_capacity_J_per_K_mol_atoms": {"50 K": 9.8, "100 K": 17.9, "200 K": 22.7, "298 K": 23.9, "600 K": 24.7, "1000 K": 24.8}, "isochoric_specific_heat_at_298_K_J_per_g_K": 0.278, "mean_on_site_force_constant_N_per_m": {"Ba": 81, "In": 91, "Ge": 83, "F": 55}, "rms_displacement_along_one_axis_at_298_K_Å": {"Ba": 0.116, "In": 0.115, "Ge": 0.122, "F": 0.124}, "rms_displacement_along_one_axis_at_0_K_Å": {"Ba": 0.04, "In": 0.042, "Ge": 0.047, "F": 0.067}, "rms_displacement_by_axis_at_298_K_Å": {"Ba": {"c": 0.127, "perpendicular to c": 0.11}, "In": {"c": 0.142, "perpendicular to c": 0.098}, "Ge": {"c": 0.123, "perpendicular to c": 0.122}, "F": {"c": 0.131, "perpendicular to c": 0.12}}}, "ground_state": {"method": "r²SCAN+rVV10", "program": "dft", "energy_above_hull_meV_per_atom": 0, "magnetic_order": "none"}, "notes_on_the_results": {"notes": ["The zone's boundary is listed only where a wave doubles the cell. The softest mode there has 62% of its kinetic energy on Ba and 26% on Ge, and moves the atoms mostly perpendicular to c.", "It's calculated as a metal, without LO–TO splitting, so if the real crystal has a gap, the top of each band of modes may be too low.", "The remaining notes are on the crystal's structure and ground state.", "The ground state's bands, in r²SCAN+rVV10, touch or overlap only slightly, and that functional can close a real gap."]}, "run_times": {"this_property": ["r²SCAN+rVV10 single point (8 atoms, 512 k-points): 21 s on 4 vCPUs (AMD EPYC).", "r²SCAN+rVV10 single point, 27 runs: from 8 s (8 atoms, 1,152 k-points) to 75 s (16 atoms, 576 k-points) on 16 vCPUs (AMD EPYC), summing to 16 min.", "phonopy, phonon spectrum and thermal properties from given force constants (8 atoms): 1 s on 4 vCPUs (AMD EPYC).", "phonopy, phonon density of states from given force constants (8 atoms): 1 s on 4 vCPUs (AMD EPYC).", "phonopy, phonon dispersion from given force constants (8 atoms): 2 s on 4 vCPUs (AMD EPYC).", "Together these used 4.3 vCPU-hours."]}}